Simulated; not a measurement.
{"formula": "CaV3Sb4", "space_group": "Fmmm", "property": "altermagnetism and spin splitting", "method": {"name": "r²SCAN", "program": "dft", "known_error": "Its classing of a given order agreed with a second analysis for all 137 antiferromagnets in our tests, so it is as sure as the calculated order and structure."}, "notes": ["In the calculated order, spins are opposed in all of the V2–V2 pairs at 2.84 Å and in half of the V1–V2 pairs at 2.90 Å. An element's sites are numbered as they come in the structure. The real crystal's pattern can be another.", "The values leave out spin–orbit coupling.", "The remaining notes are on the crystal's structure and ground state.", "r²SCAN can give a metal moments that are too large, or that the real one lacks, and can choose the wrong order.", "r²SCAN's large moments on V made several metals' volumes over 5% too large in our tests."], "caution": "The crystal's structure or ground state is in some doubt; see the notes after the results.", "values": {"is_altermagnet": false, "largest_spin_moment_within_a_sphere_μB": 1.75}, "structure": {"cell": {"a": 5.673, "b": 10.084, "c": 24.122}, "sites": [["Ca", "8i", 0, 0, 0.1954], ["V", "8i", 0, 0, 0.4127], ["V", "16j", 0.25, 0.25, 0.0928], ["Sb", "8h", 0, 0.328, 0], ["Sb", "8i", 0, 0, 0.0645], ["Sb", "16m", 0, 0.156, 0.3179]], "relaxed_in": "r²SCAN", "starting_structure": "a calculated one from the Open Quantum Materials Database"}, "ground_state": {"method": "r²SCAN", "program": "dft", "energy_above_hull_meV_per_atom": 56, "magnetic_order": "antiferromagnetic"}, "notes_on_the_results": {"notes": ["It isn't an altermagnet, since a translation takes one spin's atoms to the other's, which makes the two spins' bands the same at every k-point. None of the orders that were searched is one.", "The remaining notes are on the crystal's structure and ground state.", "In its magnetic order, a distortion shifts atoms by up to 0.09 Å, which is averaged out in the structure that is given."]}}